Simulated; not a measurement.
{"formula": "Sn0.233La0.767Te", "space_group": "Fm-3m", "property": "random alloy", "of": {"alloy": "Sn1-xLaxTe", "x": 0.767}, "method": {"name": "r²SCAN+rVV10 on a special quasirandom cell of 60 atoms, at 0 K and without the entropy of mixing", "program": "The DFT code, and icet 4.0 for the arrangement", "known_error": "We have no test on such alloys, and in our tests on eight alloys of two metals, the mixing energy missed the measured or fitted one by 17 meV per atom on average, and by 48 in Cu–Au."}, "notes": ["Neither end member was found to have moments, and the cell was calculated without spin.", "The distances are means over each shared site's 6 nearest atoms in the structure that is given, and leave out any bond that the cell has formed since.", "The formation energy is relative to double hcp La, grey Sn and trigonal Te."], "caution": "Some of these results are doubtful; see the notes after them.", "values": {"mixing_energy_meV_per_atom": -5.8, "interaction_parameter_eV_per_shared_site": -0.065, "formation_energy_eV_per_atom": -1.484, "density_g_per_cm3": 6.36, "volume_Å3_per_atom": 34.16, "volume_above_vegards_law_percent": 2.9, "mean_lengths_of_the_given_structures_bonds_Å": {"Sn–Te": 3.42, "La–Te": 3.27}}, "structure": {"cell": {"a": 6.492}, "sites": [[{"Sn": 0.233, "La": 0.767}, "4a", 0, 0, 0], ["Te", "4b", 0.5, 0.5, 0.5]], "relaxed_in": "r²SCAN+rVV10", "starting_structure": "one between the relaxed SnTe and LaTe, both begun in the structure of SnTe, which is a measured one from the Crystallography Open Database"}, "ground_state": {"method": "r²SCAN+rVV10", "program": "dft", "energy_above_hull_meV_per_atom": 205}, "notes_on_the_results": {"notes": ["The cell didn't keep the structure that is given, since its atoms moved up to 1.5 Å from their sites, so its values are those of a distorted form.", "By a learned potential, LaTe would distort in this structure and gain 3 meV per atom. Its energy and volume leave that out, while the alloy's cell was free to distort, so the mixing energy may be too low, and the departure from Vegard's law may be the distortion's.", "Among measured and predicted phases the hull is of La2Te3 (Pnma), La2Sn5 (Cmmm) and La3SnTe2 (C2/c), and lies 211 meV per atom below the end members in this structure, from which the mixing energy is taken.", "The mixing energy takes the end members on the cell's own k-points, and would be −5.7 meV per atom with them on their usual meshes. In our tests on small cells of metals, the k-points left errors of up to 4 meV per atom in the mixing energy.", "Two Sn atoms in the cell lie only 2.85 Å apart, against 3.96 for the nearest two of La, so its values may be those of bonded pairs.", "The structure is the supercell's average, in SnTe's symmetry, and the atoms lie up to 1.55 Å from its sites. A learned potential took the relaxation's first steps, and DFT finished it."]}, "run_times": {"this_property": ["r²SCAN+rVV10 single point, 12 runs: from 4 s (2 atoms, 5×5×5 k-mesh, spin-polarised) to 31 s (2 atoms, 1,800 k-points) on 4 vCPUs (AMD EPYC), summing to 97 s.", "r²SCAN+rVV10 single point, 2 runs: 19 s (2 atoms, 1,800 k-points) and 5.2 min (60 atoms, 60 k-points) on 16 vCPUs (AMD EPYC).", "r²SCAN+rVV10 relaxation, 7 runs (2 atoms): from 5 s (7×7×7 k-mesh, 4 steps) to 13 s (7×7×7 k-mesh, spin-polarised, 8 steps) on 4 vCPUs (AMD EPYC), summing to 65 s.", "r²SCAN+rVV10 relaxation (60 atoms, 3×3×3 k-mesh, 6 steps): 7.3 min on 16 vCPUs (AMD EPYC).", "r²SCAN+rVV10 single point with band energies, 4 runs (2 atoms): from 4 s (7×7×7 k-mesh, bands at 11 k-points) to 7 s (9×9×9 k-mesh, bands at 132 k-points) on 4 vCPUs (AMD EPYC), summing to 23 s.", "r²SCAN+rVV10 single point with density of states (2 atoms, 13×13×13 k-mesh): 5 s on 4 vCPUs (AMD EPYC).", "r²SCAN+rVV10+SOC single point with density of states (2 atoms, 13×13×13 k-mesh): 10 s on 16 vCPUs (AMD EPYC).", "r²SCAN+rVV10+SOC single point with band energies (2 atoms, 13×13×13 k-mesh, bands at 9 k-points): 10 s on 4 vCPUs (AMD EPYC).", "r²SCAN+rVV10+SOC single point with band energies (2 atoms, 13×13×13 k-mesh, with a search for the band edges over many further k-points): 6 s on 16 vCPUs (AMD EPYC).", "The learned potential PET-MAD, first guess at the structure, which DFT may not use (2 atoms): 8 s on 4 vCPUs (Intel Xeon).", "The learned potential PET-MAD, relaxations of the shaken end members, with the choice of their supercell (60 atoms): 61 s on 4 vCPUs (AMD EPYC).", "icet and the learned potential PET-MAD, search for a special quasirandom structure, and its relaxation to start DFT from (60 atoms): 1.8 min on 4 vCPUs (AMD EPYC).", "r²SCAN+rVV10 relaxation, unconverged (60 atoms, 3×3×3 k-mesh, 6 steps): 13 min on 16 vCPUs (AMD EPYC).", "Together these used 7.5 vCPU-hours.", "Of these, the runs added for a random alloy's supercell (methods run: r²SCAN+rVV10, a learned potential) used 7.4 vCPU-hours.", "A calculation may also rest on runs that weren't added for it.", "Its runs, timed or not, include those on its pure end members."]}}